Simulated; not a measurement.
{"property": "capture of carriers at a defect's level", "host": "4H-SiC", "formula": "SiC", "space_group": "P6_3mc", "defect": "Al on a site of Si next to Cl on a site of C", "symbol": "Al_Si–Cl_C", "level": "(+1/0)", "lies_on": "the hexagonal site of C and the hexagonal site of Si", "series": ["Capture at the levels of Al_Si–Cl_C in 4H-SiC", "Capture at the (+1/0) level of Al_Si in 4H-SiC, alone and with a neighbouring defect", "Capture at the (+1/0) level of Cl_C in 4H-SiC, alone and with a neighbouring defect"], "method": "Every value is calculated by DFT, and not measured, in our plane-wave PAW DFT code. Each is under its method's name: the screened hybrid HSE06; DD-r²SCAN, which is r²SCAN with a share of 1/ε∞ = 0.151 of unscreened exact exchange; the middle-range hybrid HISS; or plain r²SCAN, whose gap is too narrow. The cell has 160 sites, on r²SCAN's lattice, with a shifted 2×2×2 k-mesh and smooth cutoffs centred on 390 eV (HSE06, DD-r²SCAN, HISS and r²SCAN). Each charge's start came from a search of many sites, shapes and spins in r²SCAN and HSE06, on an earlier build. HSE06 relaxed those starts. To find two states that a downhill path joins, one charge's structure is then given the other charge and relaxed. Each method relaxed both states at those spins, and followed each along the line through the minima, with closed shells kept unpolarised. Lower electronic states were searched for at both minima's structures, and not at the other points. The points take a looser SCF tolerance than the default, which moved a test's energy by under 0.2 meV. Where the carrier leaves its orbital on the defect, the difference of the two curves is extended as a straight line. Levels have Kumagai and Oba's correction (Phys. Rev. B 89, 195205), and count from that method's own band edges. The ions beyond the cell are added, as a second vibration that a point charge displaces, to the relaxation energies, Huang–Rhys factors, light, barriers and cross-sections. Cross-sections follow Alkauskas, Yan and Van de Walle (Phys. Rev. B 90, 075202), on each method's anharmonic curves. All take HSE06's electron–phonon coupling with the bands within 26 meV of the edge, uncorrected for the cell's charge, and a point charge's Sommerfeld factor at HSE06's harmonic mean mass. That analysis is by our own code. There is no spin–orbit coupling, dispersion term, vibrational entropy or narrowing of the gap by vibrations.", "lab_check": {"result": "This kind missed most of the marks that were set before it was compared with measurements. Only its levels passed. The figures are HSE06's, mostly for Si, Ge and GaN, and no gate oxide or silicon nitride was checked.", "levels": "Passed in HSE06 and DD-r²SCAN, and missed in the other two. 55 of 57 were found, and missed by 0.13 eV on average (10% of the gap), and by up to 0.67. DD-r²SCAN's missed by 0.13, HISS's by 0.18 and r²SCAN's by 0.28. Differences within a host missed by 0.14 eV, which is 90% of their mean size, though those over 0.2 eV had the right sign in 93% of pairs. The only three in oxides (Ga₂O₃ and ZnO) were all about 0.4 eV too shallow (34 to 71% of their depth). HSE06's gaps of GaN and AlN are 8% too narrow, and the other hybrids' 5 to 16% too wide. Oxides' gaps may be further off.", "relaxation_energies": "Missed. 20 were too large by 0.17 eV on average (53% of the measured mean), as an offset and not a factor, and the other hybrids' were larger still. In GaN about 0.07 eV of that comes from how the measured ones are defined. Changes within a host were good to 28%, and those over 0.1 eV had the right sign in 96% of pairs. Ten phonon energies were 37% too low, largely as they leave out the ions beyond the cell.", "light": "Missed. All 16 energies were too low, by 0.45 eV on average (17%; DD-r²SCAN's missed by 12% and HISS's by 11%) and by up to 1.3 in ZnO, though changes over 0.2 eV within a host all had the right sign. Ten widths in GaN were within 11% on average, but their order was unreliable.", "cross_sections": "Missed badly. 30 of 44 got a value. The 16 that release under three times their relaxation energy were off by a median factor of 10, and by up to 10⁵. The other 14 were off by a median factor of about 6,000, and by up to 10¹⁰ or more, nearly all too low, as were all 7 at attractive centres.", "barriers": "Missed. The cross-sections' own had a value for only 11, which missed by 0.02 eV on average, or as much as their size. Of the 16 classical barriers on the curves, 8 were under 0.1 eV, and the rest were 0.12 to 2.3 eV. So a high barrier or a small cross-section here doesn't show that the real capture is slow."}, "known_error": "A random sample, of 69 levels of 25 defects, was repeated in HSE06 in a cell about twice as large, at one k-point. In gaps over 2 eV the levels moved by 0.3% of the gap on average, the relaxation energies by 1.5% of their mean and the barriers by 5% of theirs. In narrower gaps those were 1.3%, 7% and 27%, the last mostly in a few cases. Cross-sections typically moved under twofold, but at worst by over 10⁵ (in Ge). By the later, fuller set of those repeats, about one in nine distances between the minima, and one in seven Huang–Rhys factors, moved by 10% or more. Searching 26 crossings in all coordinates changed their barriers by about 20% of their mean, and lowered 5 by over 0.1 eV. In a small cell, VASP's HSE06 repeated 172 sums of the two relaxation energies to 0.3% of their mean in the wider gaps, and to 0.5% in the narrower. In one more it ended in another electronic state, and was 55% higher. A barrier that rests on an extended curve is rough. Searching 61 defects again, with three times the random moves, found a lower state at 7 of their 183 stable charges (4%).", "definitions": "Q is the mass-weighted distance along the straight line from the higher charge's minimum (x = 0) to the lower's (x = 1). A charge's relaxation energy is its energy at the other's structure above its own minimum. Its phonon energy is from the cell's curvature along Q about that minimum, and its Huang–Rhys factor counts the phonons in its relaxation. A barrier on the curves is the least classical energy at which the two states meet, with the carrier at its band's edge. Tunnelling or a crossing off the line can make a real activation energy far lower, and a repulsive centre's field adds to it. Marcus's is (released − λ)²/4λ, for the mean relaxation energy λ, where the two are within twofold. A capture is inverted if it releases more than the final charge's relaxation energy. Light's energies are vertical ones, between the level and that band's edge. They're given where they lie in the gap and both charges keep the carrier on the defect, and don't show that it glows. A width is at half height, for a Gaussian. It takes one vibration along the line for all those in the cell, and so is narrower than they would give wherever soft and stiff ones both take part. A cross-section is for direct capture by many phonons alone, into one final structure, and is the coefficient over √(3kT/m), with the density-of-states mass. It leaves out capture through excited or hydrogen-like states, other vibrations, Auger capture and light, so a real one can be far larger. The carrier is taken to be in its band, though many oxides trap holes by themselves. A host's atom between the sites, with an empty site beside it, has sometimes just swung aside by about 1 Å, with its bonds whole. A small v is a vacancy.", "notes_with_values_in_HSE06_unless_they_name_another_method": ["Some of these results are doubtful; see the notes after them."], "band_gap_eV": {"HSE06": 3.14, "DD-r²SCAN": 3.5, "HISS": 3.68, "r²SCAN": 2.61}, "level_above_valence_band_eV": {"HSE06": 2.5, "DD-r²SCAN": 2.68, "HISS": 2.91, "r²SCAN": 2.07}, "distance_between_the_minima_u½Å": {"HSE06": 0.93, "DD-r²SCAN": 0.95, "HISS": 0.98, "r²SCAN": 0.88}, "longest_move_of_an_atom_Å": {"HSE06": 0.12, "DD-r²SCAN": 0.12, "HISS": 0.12, "r²SCAN": 0.12}, "part_of_each_relaxation_energy_from_ions_beyond_the_cell_eV": 0.09, "states": [{"charge": 1, "net_spin_μB": 1, "structure_in_HSE06": "One Al lies 0.36 Å from a 4-fold site of Si, with 3 C at 1.91 Å and 1 Cl at 2.30 Å. One Cl lies on a 4-fold site of C, with 3 Si at 2.23 to 2.49 Å and 1 Al at 2.30 Å. Those two atoms are 2.30 Å apart.", "relaxation_energy_eV": {"HSE06": 0.45, "DD-r²SCAN": 0.51, "HISS": 0.57, "r²SCAN": 0.41}, "phonon_energy_meV": {"HSE06": 55, "DD-r²SCAN": 60, "HISS": 62, "r²SCAN": 54}, "Huang_Rhys_factor": {"HSE06": 7.4, "DD-r²SCAN": 7.9, "HISS": 8.6, "r²SCAN": 6.6}}, {"charge": 0, "net_spin_μB": 0, "structure_in_HSE06": "One Al lies 0.34 Å from a 4-fold site of Si, with 3 C at 1.91 to 1.92 Å and 1 Cl at 2.29 Å. One Cl lies on a 4-fold site of C, with 3 Si at 2.22 to 2.60 Å and 1 Al at 2.29 Å. Those two atoms are 2.29 Å apart. Of the host's other atoms, these have drawn together: Si–Si from 3.08 to 2.47 Å, Si–Si from 3.08 to 2.47 Å and Si–Si from 3.08 to 2.49 Å.", "relaxation_energy_eV": {"HSE06": 0.3, "DD-r²SCAN": 0.36, "HISS": 0.4, "r²SCAN": 0.28}, "phonon_energy_meV": {"HSE06": 54, "DD-r²SCAN": 58, "HISS": 61, "r²SCAN": 51}, "Huang_Rhys_factor": {"HSE06": 4.7, "DD-r²SCAN": 5.4, "HISS": 5.8, "r²SCAN": 4.4}}], "electron_capture": {"reaction": "Al_Si–Cl_C(+1) + e⁻ → Al_Si–Cl_C(0)", "centre": "attractive", "energy_released_eV": {"HSE06": 0.64, "DD-r²SCAN": 0.82, "HISS": 0.77, "r²SCAN": 0.54}, "barrier_on_the_curves_eV": {"HSE06": "not found, as the level stops moving", "DD-r²SCAN": "not found, as the level stops moving"}, "Marcus's_barrier_eV": {"HSE06": 0.05, "DD-r²SCAN": 0.09, "HISS": 0.04, "r²SCAN": 0.03}, "emitted_light_eV": {"HSE06": 0.34, "DD-r²SCAN": 0.46, "HISS": 0.37, "r²SCAN": 0.26}, "its_width_at_0_K_eV": {"DD-r²SCAN": 0.32}, "absorbed_light_that_frees_the_carrier_eV": {"HSE06": 1.1, "DD-r²SCAN": 1.33, "HISS": 1.34, "r²SCAN": 0.94}, "doubts_on_the_cross_section": "An attractive centre often captures much faster through its hydrogen-like states.", "direct_multiphonon_cross_section_at_300_K_cm²": {"HISS": 4.6e-14, "r²SCAN": 1e-13}, "in_HSE06": {"coupling_eV_per_u½Å": 0.15, "coupling_taken_at": "Al_Si–Cl_C(0)", "Sommerfeld_factor_at_300_K": 9.5}}, "hole_capture": {"reaction": "Al_Si–Cl_C(0) + h⁺ → Al_Si–Cl_C(+1)", "centre": "neutral", "energy_released_eV": {"HSE06": 2.5, "DD-r²SCAN": 2.68, "HISS": 2.91, "r²SCAN": 2.07}, "barrier_rests_on_an_extended_curve_in": "HSE06, DD-r²SCAN, HISS and r²SCAN", "Marcus's_barrier_eV": {"HSE06": "over 2.5", "DD-r²SCAN": "over 2.5", "HISS": "over 2.5", "r²SCAN": 2.2}, "emitted_light_eV": {"HSE06": 2.04, "DD-r²SCAN": 2.17, "HISS": 2.34, "r²SCAN": 1.67}, "its_width_at_0_K_eV": {"HSE06": 0.46, "DD-r²SCAN": 0.48, "HISS": 0.51, "r²SCAN": 0.44}, "absorbed_light_that_frees_the_carrier_eV": {"HSE06": 2.8, "DD-r²SCAN": 3.04, "HISS": 3.31, "r²SCAN": 2.35}, "doubts_on_the_cross_section": "In HSE06 the capture releases over three times its relaxation energy, where one vibration gives far too little, and other routes usually take over. The coupling along the line is very weak, as it is where symmetry forbids it, so other vibrations, or a band just past the edge, may carry the capture.", "direct_multiphonon_cross_section_at_300_K_cm²": {"HSE06": "under 1e-24", "DD-r²SCAN": "under 1e-24", "HISS": "under 1e-24", "r²SCAN": 1.7e-24}, "in_HSE06": {"coupling_eV_per_u½Å": 0.004, "coupling_taken_at": "Al_Si–Cl_C(+1)", "Sommerfeld_factor_at_300_K": 1.0}}, "agreement_between_methods": {"the_level_lies": {"in the gap's upper half": "HSE06, DD-r²SCAN, HISS and r²SCAN"}, "the_lower_barrier_on_the_curves_is": {"the electron's": "HISS and r²SCAN"}, "the_electron's_capture_is": {"inverted": "HSE06, DD-r²SCAN, HISS and r²SCAN"}, "the_hole's_capture_is": {"inverted": "HSE06, DD-r²SCAN, HISS and r²SCAN"}, "range_of_λ_among_the_hybrids_as_percent_of_its_mean": 25}, "atoms_in_HSE06": {"orbital_that_takes_the_carrier": "By Löwdin's projections at x = 0.5 and one k-point, which can make like atoms differ, it has 31% on Si3 (mostly p), and 24% on the half of the atoms that is furthest from the defect.", "bonds_and_near_distances_that_change_most_Å_from_+1_to_0": ["Si4–Si3 2.623 → 2.474", "Si3–Si5 2.612 → 2.474", "Si3–Si6 2.623 → 2.492", "Si3–Cl1 2.489 → 2.604", "Si4–C4 1.894 → 1.939", "Si5–C5 1.884 → 1.924"], "columns": "atom | place at x = 0, in Å from the defect's middle | move to x = 1, in Å | moments at x = 0 and 1, in μB | Bader charges likewise", "nearest_atoms": ["Al1 | 0.00 0.00 -1.15 | 0.00 0.00 0.02 | 0.00 0.00 | 2.37 2.37", "Cl1 | 0.00 0.00 1.15 | 0.00 0.00 0.01 | 0.02 0.00 | -0.94 -0.94", "C1 | 0.00 1.88 -1.46 | 0.00 0.00 0.00 | 0.00 0.00 | -2.92 -2.92", "C2 | 1.63 -0.94 -1.46 | 0.00 0.00 0.00 | 0.00 0.00 | -2.92 -2.92", "C3 | -1.63 -0.95 -1.46 | 0.00 0.00 0.00 | 0.00 0.00 | -2.92 -2.92", "Si1 | 1.83 -1.06 1.85 | 0.00 0.00 0.00 | 0.01 0.00 | 2.84 2.84", "Si2 | -1.83 -1.07 1.85 | 0.01 0.00 0.00 | 0.01 0.00 | 2.85 2.84", "Si4 | 0.00 3.58 4.26 | 0.00 0.00 -0.06 | 0.07 0.00 | 2.83 2.80", "Si5 | -1.53 4.46 1.75 | 0.04 -0.03 0.02 | 0.06 0.00 | 2.84 2.82", "Si6 | 1.54 4.47 1.74 | -0.04 -0.03 0.02 | 0.06 0.00 | 2.84 2.83", "C4 | 0.00 3.56 6.16 | 0.00 0.00 -0.02 | 0.01 0.00 | -2.86 -2.85", "C5 | -3.08 5.33 1.11 | 0.01 -0.01 0.01 | 0.01 0.00 | -2.85 -2.85"]}, "curves_in_HSE06": {"columns": "x | Q in u½Å | the cell's energy in eV above its own minimum, of Al_Si–Cl_C(+1) | of Al_Si–Cl_C(0). Brackets mark a point that the curve leaves out, as one charge's electrons are changing their state there or before it, and a dash one that wasn't obtained.", "points": ["-3.34 | -3.11 | 2.620 | –", "-2.79 | -2.60 | 1.692 | (2.285)", "-1.56 | -1.45 | 0.499 | (0.991)", "-0.65 | -0.60 | 0.112 | 0.479", "0.00 | 0.00 | 0.000 | 0.215", "0.25 | 0.23 | 0.020 | 0.131", "0.50 | 0.47 | 0.085 | 0.063", "0.75 | 0.70 | 0.199 | 0.017", "1.00 | 0.93 | 0.365 | 0.000", "1.73 | 1.61 | 1.179 | 0.192", "2.25 | 2.10 | 2.099 | 0.636", "2.78 | 2.59 | 3.352 | 1.426", "3.32 | 3.09 | (4.964) | 2.624"]}, "host_crystal": {"primitive_cell_Å": ["3.0779 0.0000 0.0000", "-1.5390 2.6655 0.0000", "0.0000 0.0000 10.0772"], "supercell_matrix": [[0, 4, 0], [2, -1, -1], [-5, -2, 0]], "nearest_image_Å": 12.3, "means_over_directions_in_r²SCAN": {"optical_permittivity": 6.64, "static_permittivity": 10.0, "mean_longitudinal_optical_phonon_meV": 121}, "masses_of_one_band_and_valley_in_HSE06": {"electron": {"density_of_states": 0.35, "harmonic_mean": 0.34}, "hole": {"density_of_states": 1.6, "harmonic_mean": 0.68}}}, "notes_on_the_results": {"notes_with_values_in_HSE06_unless_they_name_another_method": ["In HSE06 and DD-r²SCAN the level stops moving along the line before it reaches the conduction band. An excited state, which an extended curve may follow, or other motions could still take it there, so this doesn't show that electrons are captured slowly.", "In HSE06, DD-r²SCAN, HISS and r²SCAN part of the carrier's orbital lies far from the defect's middle, so its values may depend on the cell's size."]}, "run_times": ["HSE06 relaxation and search for lower electronic states in our DFT code, 3 runs (160 atoms): 21 to 39 s each on one H100.", "HSE06 in our DFT code: both charges' relaxations, the points of both curves, and the searches for lower electronic states (160 atoms): 164 s on one H100.", "HSE06 relaxation of the perfect supercell, and band edges in the primitive cell, in our DFT code (160 atoms): 12 s on one H200.", "HSE06 electron–phonon couplings with the band edges in our DFT code (160 atoms): 96 s on one H100.", "DD-r²SCAN in our DFT code: both charges' relaxations, the points of both curves, and the searches for lower electronic states (160 atoms): 207 s on one H100.", "DD-r²SCAN relaxation of the perfect supercell, and band edges in the primitive cell, in our DFT code (160 atoms): 15 s on one H100.", "HISS in our DFT code: both charges' relaxations, the points of both curves, and the searches for lower electronic states (160 atoms): 268 s on one H100.", "HISS relaxation of the perfect supercell, and band edges in the primitive cell, in our DFT code (160 atoms): 33 s on one H200.", "r²SCAN in our DFT code: both charges' relaxations, the points of both curves, and the searches for lower electronic states (160 atoms): 978 s on 32 vCPUs (Intel Xeon 6975P-C).", "r²SCAN relaxation of the perfect supercell, and band edges in the primitive cell, in our DFT code (160 atoms): 17 s on 32 vCPUs (AMD EPYC)."]}